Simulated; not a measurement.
{"material": "amorphous SiO₂/largely crystalline HfO₂ with an oxide layer of 75% Ho and 25% Ge", "family": "dipole layers between amorphous silica and largely crystalline hafnia", "design": {"dopant": "Ho", "codopant": "Ge", "share": 25}, "added_cations_1e14_per_cm2": {"Ge": 1.81, "Ho": 5.44}, "method": "Learned potentials made this structure. NEP89 quenched the two films, and PET-MAD relaxed them, and then, with every mass set to 25 u, melted the middle of the stack at 5000 K, held it at 3200 K for 4.5 ps, cooled it to 1400 K in 9 ps and then to 100 K, and relaxed it. r²SCAN in our DFT code at 500 eV (PAW, Γ point, dipole correction) then relaxed it for up to 12 steps, towards 0.12 eV/Å. Atoms tagged 0 stayed where the potentials put them, and those tagged 2 moved as one body. The undoped stacks' and crystalline oxides' values were calculated beforehand in our DFT code, with the same PAW files. A threshold shift is the vacuum step of a blank, which is the same stack with a layer of HfO₂, less this stack's. The learned potential is poor for open 4f shells, so it melted Y in place of Ho, and only the DFT relaxation tells the two apart. There Ho is trivalent, with its 4f electrons held in the core, so their levels are left out of the gap.", "check_against_measurements": "This method missed its check: for six elements, differences between mean shifts were 0.32 V off, where 0.25 was allowed and predicting no change gives 0.44. That supports a large change's direction, and not its size. The other quantities are unchecked. No measured shift was compared for Ge. No measured shift was compared for Ho.", "limits": "There is no silicon channel, gate metal or fixed charge, and the layer was put at the interface by hand. The potentials have no explicit long-range electrostatics. PET-MAD's energies favour large dipoles more than r²SCAN's do, so it probably exaggerates differences between layers. The slab's free faces can set its gap. The melt's height is fixed by an assumed volume for each oxide, which the added thickness mostly repeats.", "note": "This is one small glass. Its step scatters from glass to glass by 0.6 to 1.2 V, depending on the layer, so only the mean of many is a prediction. A state's shares are as our DFT code divides it among the atoms, and another division would give other shares.", "caution": "Some of these results are doubtful; see the notes after them.", "zero_of_the_shifts": "The blank only adds HfO₂ to HfO₂, which should shift nothing, yet its vacuum step lies 0.26 ± 0.05 V from that of the stack with no layer, for an unknown cause. So the zero of these shifts is unsure by about that much, and those from the blank were mostly more negative than the measured ones.", "threshold_shift_of_all_cells_V": {"mean": -0.332, "standard_error": 0.077, "cells": 127, "mean_from_the_stack_with_no_layer": -0.067}, "r2SCAN": {"vacuum_step_hafnia_less_silica_eV": -2.342, "slab_gap_eV": 3.563, "highest_filled_state_shares": {"O": 0.94, "Si": 0.03, "Hf": 0.01, "Ho": 0.01, "Ge": 0.0}, "lowest_empty_state_shares": {"O": 0.4, "Si": 0.0, "Hf": 0.6, "Ho": 0.0, "Ge": 0.0}, "threshold_shift_V": 0.783, "largest_force_left_eV_per_angstrom": 0.114, "dopants": {"Ge": {"effective_coordination_number": 3.89, "oxygen_bond_angstrom": 1.764, "share_of_its_oxygens_on_Si": 0.0, "share_of_its_oxygens_on_Hf": 0.62}, "Ho": {"effective_coordination_number": 5.09, "oxygen_bond_angstrom": 2.244, "share_of_its_oxygens_on_Si": 0.28, "share_of_its_oxygens_on_Hf": 0.66}}, "Si_O_Si_bridges": 45, "oxygens_on_one_Si": 6, "O_O_bonds": 0}, "structure_from_the_learned_potentials": {"cell_angstrom": [10.5, 10.5, 29.0], "elements": "O O Si O O O O Si Si O O Si O O O Si O O Si Si Si O O Si O O O Si O O Si Si O O O O O Si Si O O O Si Si O O Si O O Si O O O O O O O O O Si O Si Si O O O O Si Si O O Si O Hf O Hf O Hf Hf O O Hf Hf O O O O Hf O O O O O O O Hf O Hf O Hf O Hf O O Hf O O Hf O O O Hf O Hf O O O O O Hf O O O Hf O O O O Hf Hf O Hf Hf Hf O O O Hf O O O O O Hf Ho Ho Ho O O Ge O O Ho O O O O O O Ho O O O Ho Ge", "tags": "011101000101001110010010000011001100010010101110111010100001101011110111112211121121222211222112111112122111222222221111121112121221121222211222111111111111111111111", "positions_angstrom": [[2.293, 9.936, 7.133], [6.732, 10.421, 10.547], [5.053, 7.083, 12.284], [2.892, 5.205, 10.774], [10.026, 10.475, 7.338], [7.844, 8.889, 12.349], [7.614, 9.796, 6.029], [3.198, 8.731, 6.539], [0.568, 2.601, 8.606], [5.576, 2.05, 11.962], [9.346, 1.275, 5.241], [7.109, 2.266, 12.527], [1.461, 1.271, 8.614], [9.196, 4.045, 5.373], [9.161, 8.692, 15.532], [6.374, 6.573, 9.688], [5.074, 6.991, 10.649], [6.15, 9.936, 8.185], [1.002, 10.329, 8.033], [7.546, 5.334, 11.952], [3.392, 6.002, 7.415], [3.493, 7.612, 7.691], [7.764, 7.525, 18.569], [0.441, 7.893, 5.738], [5.853, 1.203, 6.223], [0.282, 7.858, 7.38], [1.754, 5.787, 7.481], [6.083, 5.442, 6.68], [7.335, 7.836, 9.897], [4.395, 0.505, 9.984], [0.398, 6.431, 8.19], [9.341, 2.633, 6.162], [6.988, 5.257, 10.438], [3.627, 2.844, 10.451], [2.081, 8.043, 5.466], [0.166, 2.857, 7.064], [4.703, 9.292, 6.057], [3.021, 4.072, 9.637], [6.062, 10.117, 6.568], [10.09, 9.16, 5.157], [10.398, 2.922, 12.551], [6.029, 2.026, 8.684], [2.58, 5.333, 12.332], [9.2, 10.286, 5.933], [1.027, 9.437, 9.41], [1.55, 3.78, 9.08], [0.04, 9.596, 10.681], [9.614, 5.577, 7.594], [0.159, 0.497, 11.495], [4.151, 1.515, 11.246], [9.984, 2.491, 9.807], [6.267, 6.156, 8.123], [2.536, 4.093, 13.396], [4.55, 5.86, 6.214], [6.518, 6.386, 12.788], [10.116, 6.56, 5.226], [7.469, 5.895, 5.907], [5.995, 3.833, 6.684], [8.076, 2.392, 7.142], [5.856, 0.517, 9.344], [1.047, 5.893, 12.358], [9.087, 5.544, 6.018], [9.872, 1.959, 11.373], [3.85, 4.76, 8.384], [0.181, 8.25, 11.622], [5.021, 8.474, 13.117], [3.748, 6.314, 12.87], [10.472, 6.657, 11.388], [6.465, 2.39, 7.166], [8.259, 1.783, 11.498], [0.273, 6.428, 9.793], [7.712, 9.17, 10.777], [6.342, 5.08, 20.037], [7.944, 0.625, 19.685], [4.649, 0.553, 21.833], [8.141, 1.815, 23.412], [10.046, 7.118, 19.626], [9.84, 3.476, 17.834], [3.579, 3.232, 14.975], [6.387, 2.966, 23.841], [3.548, 9.559, 16.056], [4.96, 0.657, 16.248], [9.887, 4.4, 22.31], [3.081, 1.831, 19.51], [4.648, 5.802, 21.828], [9.894, 0.524, 23.787], [1.138, 0.558, 21.829], [4.643, 7.062, 23.41], [8.024, 10.087, 17.926], [8.56, 2.207, 18.652], [9.897, 8.215, 23.839], [8.144, 8.531, 22.026], [4.646, 8.529, 22.021], [6.403, 9.825, 20.225], [9.851, 4.576, 20.177], [4.642, 1.815, 23.412], [1.016, 4.73, 18.082], [4.433, 6.064, 19.646], [1.946, 3.469, 16.003], [8.271, 5.909, 19.654], [6.556, 1.893, 16.608], [1.139, 1.815, 23.411], [8.234, 4.761, 18.002], [1.138, 3.282, 22.02], [1.14, 7.066, 23.406], [2.965, 9.882, 20.253], [2.92, 4.597, 20.033], [2.559, 3.286, 18.144], [6.398, 0.524, 23.784], [4.641, 3.276, 22.018], [2.89, 5.773, 23.772], [9.894, 9.652, 22.313], [8.137, 5.808, 21.829], [2.89, 4.396, 22.307], [8.138, 3.281, 22.022], [1.132, 5.806, 21.826], [3.996, 1.318, 14.632], [0.859, 2.153, 18.458], [4.063, 2.419, 17.071], [1.07, 5.856, 19.724], [2.579, 7.085, 19.224], [2.891, 8.213, 23.838], [9.607, 2.855, 15.973], [4.664, 0.56, 19.792], [10.207, 6.099, 14.791], [6.392, 5.773, 23.785], [4.866, 7.642, 18.486], [6.391, 8.214, 23.843], [2.714, 8.283, 17.408], [6.397, 9.648, 22.315], [8.149, 0.557, 21.831], [1.353, 0.52, 19.649], [6.409, 8.636, 17.621], [6.39, 4.4, 22.312], [1.359, 8.634, 14.267], [9.889, 2.966, 23.839], [2.891, 0.523, 23.78], [8.143, 7.062, 23.414], [2.89, 2.964, 23.837], [6.163, 7.099, 16.146], [9.871, 10.219, 20.036], [1.143, 8.532, 22.016], [9.888, 5.774, 23.782], [2.894, 9.648, 22.313], [7.177, 8.254, 14.227], [0.287, 4.064, 14.328], [8.227, 0.982, 15.76], [3.277, 6.72, 16.252], [7.413, 3.917, 12.694], [0.176, 7.735, 15.159], [9.078, 9.582, 10.036], [6.471, 9.772, 15.752], [9.797, 8.696, 18.126], [3.187, 0.741, 12.237], [0.836, 7.652, 16.85], [1.338, 9.737, 18.169], [5.038, 10.207, 18.043], [5.002, 4.582, 15.295], [6.184, 1.899, 19.703], [6.425, 3.395, 18.156], [9.039, 6.02, 11.888], [4.652, 4.968, 17.918], [7.362, 1.529, 13.932], [3.153, 9.729, 13.782], [4.815, 5.964, 16.34]]}, "structure_after_r2SCAN": {"cell_angstrom": [10.5, 10.5, 29.0], "elements": "O O Si O O O O Si Si O O Si O O O Si O O Si Si Si O O Si O O O Si O O Si Si O O O O O Si Si O O O Si Si O O Si O O Si O O O O O O O O O Si O Si Si O O O O Si Si O O Si O Hf O Hf O Hf Hf O O Hf Hf O O O O Hf O O O O O O O Hf O Hf O Hf O Hf O O Hf O O Hf O O O Hf O Hf O O O O O Hf O O O Hf O O O O Hf Hf O Hf Hf Hf O O O Hf O O O O O Hf Ho Ho Ho O O Ge O O Ho O O O O O O Ho O O O Ho Ge", "tags": "011101000101001110010010000011001100010010101110111010100001101011110111112211121121222211222112111112122111222222221111121112121221121222211222111111111111111111111", "positions_angstrom": [[2.293, 9.936, 7.133], [6.611, 10.398, 10.555], [5.088, 7.311, 12.198], [2.862, 5.411, 10.622], [10.026, 10.475, 7.338], [7.926, 8.926, 12.206], [7.614, 9.796, 6.029], [3.198, 8.731, 6.539], [0.568, 2.601, 8.606], [5.528, 2.108, 11.827], [9.346, 1.275, 5.241], [7.026, 2.358, 12.422], [1.461, 1.271, 8.614], [9.196, 4.045, 5.373], [9.206, 8.945, 15.413], [6.412, 6.659, 9.643], [5.14, 7.201, 10.57], [6.15, 9.936, 8.185], [1.002, 10.329, 8.033], [7.472, 5.426, 11.954], [3.392, 6.002, 7.415], [3.493, 7.612, 7.691], [7.804, 8.022, 18.308], [0.441, 7.893, 5.738], [5.853, 1.203, 6.223], [0.282, 7.858, 7.38], [1.754, 5.787, 7.481], [6.083, 5.442, 6.68], [7.456, 7.869, 9.781], [4.308, 0.589, 9.888], [0.398, 6.431, 8.19], [9.341, 2.633, 6.162], [6.942, 5.34, 10.438], [3.564, 2.972, 10.482], [2.081, 8.043, 5.466], [0.166, 2.857, 7.064], [4.703, 9.292, 6.057], [2.97, 4.154, 9.616], [6.062, 10.117, 6.568], [10.09, 9.16, 5.157], [10.34, 3.057, 12.446], [6.029, 2.026, 8.684], [2.573, 5.614, 12.166], [9.2, 10.286, 5.933], [1.001, 9.468, 9.427], [1.501, 3.812, 9.1], [-0.04, 9.706, 10.64], [9.614, 5.577, 7.594], [0.079, 0.584, 11.492], [4.086, 1.595, 11.159], [9.933, 2.507, 9.744], [6.267, 6.156, 8.123], [2.574, 4.343, 13.17], [4.55, 5.86, 6.214], [6.481, 6.531, 12.751], [10.116, 6.56, 5.226], [7.469, 5.895, 5.907], [5.995, 3.833, 6.684], [8.076, 2.392, 7.142], [5.799, 0.529, 9.321], [1.014, 6.068, 12.289], [9.087, 5.544, 6.018], [9.81, 2.046, 11.314], [3.85, 4.76, 8.384], [0.016, 8.348, 11.56], [5.111, 8.696, 13.037], [3.669, 6.675, 12.694], [10.367, 6.758, 11.341], [6.465, 2.39, 7.166], [8.194, 1.892, 11.419], [0.214, 6.463, 9.782], [7.714, 9.236, 10.655], [6.389, 5.529, 19.692], [7.988, 1.122, 19.326], [4.692, 1.052, 21.455], [8.184, 2.314, 23.034], [10.071, 7.588, 19.31], [9.889, 3.961, 17.486], [3.644, 3.588, 14.735], [6.43, 3.465, 23.463], [3.612, 10.012, 15.81], [5.106, 1.084, 15.875], [9.93, 4.899, 21.931], [3.105, 2.318, 19.173], [4.691, 6.301, 21.449], [9.936, 1.023, 23.408], [1.18, 1.057, 21.45], [4.686, 7.561, 23.031], [8.101, 10.574, 17.588], [8.603, 2.703, 18.31], [9.939, 8.714, 23.461], [8.187, 9.03, 21.648], [4.688, 9.028, 21.642], [6.448, 10.31, 19.848], [9.902, 5.042, 19.804], [4.684, 2.314, 23.034], [1.074, 5.193, 17.721], [4.47, 6.52, 19.306], [1.977, 3.826, 15.733], [8.31, 6.369, 19.293], [6.664, 2.323, 16.334], [1.181, 2.314, 23.032], [8.271, 5.24, 17.636], [1.18, 3.781, 21.641], [1.183, 7.564, 23.028], [3.012, 10.367, 19.864], [2.947, 5.077, 19.69], [2.609, 3.749, 17.804], [6.44, 1.023, 23.405], [4.683, 3.775, 21.639], [2.933, 6.272, 23.393], [9.936, 10.151, 21.934], [8.179, 6.307, 21.45], [2.932, 4.894, 21.928], [8.181, 3.78, 21.643], [1.175, 6.305, 21.448], [4.08, 1.721, 14.321], [0.887, 2.64, 18.14], [4.164, 2.87, 16.754], [1.102, 6.347, 19.338], [2.633, 7.569, 18.959], [2.934, 8.712, 23.459], [9.648, 3.232, 15.668], [4.7, 1.085, 19.419], [10.236, 6.343, 14.704], [6.434, 6.272, 23.407], [4.867, 8.131, 18.189], [6.434, 8.713, 23.464], [2.772, 8.752, 17.167], [6.439, 10.147, 21.936], [8.192, 1.056, 21.452], [1.382, 1.0, 19.274], [6.436, 9.101, 17.371], [6.432, 4.898, 21.933], [1.373, 8.872, 14.111], [9.931, 3.465, 23.461], [2.934, 1.022, 23.401], [8.185, 7.561, 23.035], [2.932, 3.463, 23.459], [6.214, 7.484, 15.933], [9.914, 10.693, 19.687], [1.186, 9.031, 21.637], [9.93, 6.273, 23.403], [2.937, 10.147, 21.934], [7.239, 8.537, 14.112], [0.346, 4.355, 14.07], [8.346, 1.368, 15.581], [3.327, 7.219, 15.947], [7.284, 4.001, 12.671], [0.211, 7.978, 15.026], [9.028, 9.797, 9.919], [6.544, 10.114, 15.523], [9.831, 9.145, 17.812], [3.101, 0.818, 12.122], [0.898, 7.992, 16.71], [1.353, 10.233, 17.786], [5.104, 10.704, 17.71], [5.006, 5.027, 14.969], [6.235, 2.399, 19.35], [6.481, 3.863, 17.793], [9.001, 6.036, 11.906], [4.674, 5.422, 17.594], [7.248, 1.592, 13.813], [3.197, 9.86, 13.64], [4.831, 6.399, 16.019]]}, "notes_on_the_results": {"known_limit": "Where our DFT code holds a lanthanide's 4f shell in the core, it uses pslibrary's PAW files with an added f projector. That projector was set by agreement with VASP, so a repeat in VASP isn't wholly independent. "}, "run_times": ["melt and quench of 2 cells with the learned potential PET-MAD, 64 runs (165 atoms): 2,125 to 6,753 s each on 4 vCPUs (AMD EPYC, Intel Xeon).", "r²SCAN relaxation in our DFT code, 128 runs (165 atoms): 125 to 867 s each on 16 vCPUs (AMD EPYC, Intel Xeon).", "HSE06 single point in our DFT code, 4 runs (165 atoms): 452 to 1,089 s each on 16 vCPUs (AMD EPYC, Intel Xeon)."]}